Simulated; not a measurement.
{"material": "amorphous SiO₂/largely crystalline HfO₂ with an oxide layer of 75% Zr and 25% Pm", "family": "dipole layers between amorphous silica and largely crystalline hafnia", "design": {"dopant": "Zr", "codopant": "Pm", "share": 25}, "added_cations_1e14_per_cm2": {"Pm": 1.81, "Zr": 5.44}, "method": "Learned potentials made this structure. NEP89 quenched the two films, and PET-MAD relaxed them, and then, with every mass set to 25 u, melted the middle of the stack at 5000 K, held it at 3200 K for 4.5 ps, cooled it to 1400 K in 9 ps and then to 100 K, and relaxed it. r²SCAN in our DFT code at 500 eV (PAW, Γ point, dipole correction) then relaxed it for up to 12 steps, towards 0.12 eV/Å. Atoms tagged 0 stayed where the potentials put them, and those tagged 2 moved as one body. The undoped stacks' and crystalline oxides' values were calculated beforehand in our DFT code, with the same PAW files. A threshold shift is the vacuum step of a blank, which is the same stack with a layer of HfO₂, less this stack's. The learned potential is poor for open 4f shells, so it melted La in place of Pm, and only the DFT relaxation tells the two apart. There Pm is trivalent, with its 4f electrons held in the core, so their levels are left out of the gap.", "check_against_measurements": "This method missed its check: for six elements, differences between mean shifts were 0.32 V off, where 0.25 was allowed and predicting no change gives 0.44. That supports a large change's direction, and not its size. The other quantities are unchecked. No measured shift was compared for Pm. No measured shift was compared for Zr.", "limits": "There is no silicon channel, gate metal or fixed charge, and the layer was put at the interface by hand. The potentials have no explicit long-range electrostatics. PET-MAD's energies favour large dipoles more than r²SCAN's do, so it probably exaggerates differences between layers. The slab's free faces can set its gap. The melt's height is fixed by an assumed volume for each oxide, which the added thickness mostly repeats.", "note": "This is one small glass. Its step scatters from glass to glass by 0.6 to 1.2 V, depending on the layer, so only the mean of many is a prediction. A state's shares are as our DFT code divides it among the atoms, and another division would give other shares.", "caution": "Some of these results are doubtful; see the notes after them.", "zero_of_the_shifts": "The blank only adds HfO₂ to HfO₂, which should shift nothing, yet its vacuum step lies 0.26 ± 0.05 V from that of the stack with no layer, for an unknown cause. So the zero of these shifts is unsure by about that much, and those from the blank were mostly more negative than the measured ones. This layer's mean shift is negative from the blank and positive from the stack with no layer, so the calculation doesn't show which way it moves a threshold.", "threshold_shift_of_all_cells_V": {"mean": -0.224, "standard_error": 0.069, "cells": 126, "mean_from_the_stack_with_no_layer": 0.037}, "r2SCAN": {"vacuum_step_hafnia_less_silica_eV": -1.679, "slab_gap_eV": 4.035, "highest_filled_state_shares": {"Si": 0.01, "O": 0.95, "Hf": 0.01, "Zr": 0.03, "Pm": 0.01}, "lowest_empty_state_shares": {"Si": 0.0, "O": 0.4, "Hf": 0.46, "Zr": 0.14, "Pm": 0.0}, "threshold_shift_V": -0.153, "largest_force_left_eV_per_angstrom": 0.171, "dopants": {"Pm": {"effective_coordination_number": 3.97, "oxygen_bond_angstrom": 2.303, "share_of_its_oxygens_on_Si": 0.44, "share_of_its_oxygens_on_Hf": 0.22}, "Zr": {"effective_coordination_number": 5.71, "oxygen_bond_angstrom": 2.116, "share_of_its_oxygens_on_Si": 0.38, "share_of_its_oxygens_on_Hf": 0.59}}, "Si_O_Si_bridges": 41, "oxygens_on_one_Si": 15, "O_O_bonds": 0}, "structure_from_the_learned_potentials": {"cell_angstrom": [10.5, 10.5, 29.0], "elements": "Si O O O O Si O Si O O O O O O O O Si O O O O Si Si O Si Si Si Si O O O O O O O O O Si O O O Si Si O O O Si O Si Si Si Si O O Si O O O O O O O Si Si O O Si Si O Si O O Hf O O O Hf O O Hf O Hf Hf Hf O O O Hf Hf Hf O O O O O O O O O O O Hf O Hf Hf O O O Hf Hf O Hf O Hf O O O O O Hf Hf O O O O O Hf O O O O Hf Hf O Hf O O O O O O O Hf Hf O O Zr O O Zr Pm Zr Pm O O O O Zr Zr O O O O O O O Zr", "tags": "11111001100110100000000001110111011111111100100110011011011010110000000121211111112121121212121212212222112111111121222221222111221221112222122211111111111111111111111", "positions_angstrom": [[2.801, 0.382, 11.198], [6.022, 3.91, 11.318], [2.696, 7.758, 14.762], [2.973, 9.975, 12.601], [4.148, 0.118, 10.335], [8.188, 0.898, 6.756], [1.486, 5.811, 5.107], [3.037, 2.704, 13.174], [0.433, 4.804, 11.728], [5.612, 6.841, 7.104], [10.018, 4.666, 8.367], [7.989, 3.066, 9.73], [0.287, 9.744, 12.218], [2.063, 1.444, 7.727], [9.096, 9.068, 10.04], [3.98, 1.221, 5.779], [5.26, 0.381, 6.349], [0.76, 6.857, 7.423], [5.217, 0.581, 7.95], [10.128, 4.132, 5.86], [8.543, 2.496, 7.083], [6.962, 6.324, 7.902], [1.515, 7.2, 6.016], [6.756, 0.891, 5.944], [4.861, 9.972, 9.058], [1.038, 6.205, 11.256], [9.036, 1.975, 10.403], [7.692, 0.079, 12.491], [9.312, 0.175, 5.782], [3.661, 1.566, 14.165], [8.336, 5.055, 11.407], [6.145, 5.567, 13.451], [3.102, 7.544, 6.23], [10.315, 7.288, 11.425], [8.151, 0.914, 13.833], [2.736, 1.928, 11.765], [6.3, 9.396, 9.647], [7.149, 1.858, 14.778], [1.684, 0.12, 10.021], [10.173, 1.503, 9.307], [6.691, 5.449, 9.275], [4.928, 4.867, 16.802], [1.259, 4.335, 5.821], [4.125, 8.691, 8.365], [1.482, 5.939, 9.7], [7.865, 5.227, 7.037], [2.407, 1.551, 6.097], [0.98, 5.612, 15.405], [9.525, 4.245, 12.234], [0.943, 5.465, 8.244], [9.067, 4.085, 7.116], [7.801, 9.156, 9.064], [6.093, 10.424, 12.571], [0.387, 9.993, 7.646], [9.71, 8.793, 11.518], [8.158, 0.78, 11.096], [1.448, 0.438, 5.401], [8.31, 9.011, 12.463], [4.127, 3.955, 13.078], [7.754, 7.709, 8.335], [9.627, 2.701, 11.726], [8.077, 10.421, 8.101], [7.25, 4.386, 10.378], [5.767, 4.108, 12.919], [0.643, 8.482, 5.464], [5.111, 9.277, 6.025], [0.287, 9.986, 6.023], [4.492, 8.036, 6.908], [2.027, 2.975, 5.363], [0.948, 0.635, 8.648], [1.867, 4.512, 7.324], [10.137, 8.198, 14.381], [8.403, 9.713, 22.354], [5.978, 6.373, 19.573], [4.522, 9.706, 23.84], [1.082, 4.428, 18.3], [10.016, 0.888, 19.736], [3.449, 2.761, 20.119], [8.68, 9.698, 20.251], [1.966, 9.763, 18.078], [5.6, 8.397, 14.581], [4.704, 8.086, 19.657], [0.568, 0.951, 23.451], [2.084, 6.126, 18.763], [7.288, 0.964, 22.071], [9.303, 4.418, 13.807], [0.504, 7.259, 18.087], [5.819, 0.959, 23.465], [7.461, 2.622, 18.315], [3.16, 6.197, 22.36], [3.416, 9.706, 20.121], [1.713, 9.699, 23.879], [8.764, 4.367, 18.142], [4.522, 6.2, 23.842], [3.492, 6.242, 20.245], [1.714, 6.196, 23.879], [3.18, 7.856, 18.094], [6.967, 6.212, 23.893], [1.717, 2.698, 23.878], [0.645, 9.513, 19.587], [4.572, 4.456, 21.877], [0.57, 7.949, 23.456], [4.568, 0.954, 21.879], [0.569, 4.449, 23.455], [2.068, 2.631, 18.553], [3.78, 9.956, 15.856], [4.525, 2.708, 23.834], [5.003, 3.392, 16.127], [4.695, 10.131, 13.908], [9.887, 7.85, 19.765], [5.996, 2.733, 19.915], [4.79, 1.0, 19.764], [1.857, 3.598, 13.823], [10.038, 4.409, 19.781], [9.815, 0.963, 21.867], [0.636, 2.646, 20.048], [9.819, 7.958, 21.872], [4.572, 7.948, 21.882], [9.772, 9.712, 23.825], [5.819, 4.459, 23.467], [8.405, 6.212, 22.36], [3.855, 5.727, 15.769], [7.29, 7.96, 22.074], [6.968, 2.71, 23.887], [6.965, 9.71, 23.884], [8.671, 6.117, 20.105], [5.016, 4.557, 19.804], [5.975, 9.766, 20.12], [2.041, 0.949, 22.063], [9.773, 6.207, 23.833], [8.64, 2.682, 20.117], [8.403, 2.713, 22.356], [3.158, 9.7, 22.362], [8.663, 6.565, 16.223], [7.255, 9.776, 18.604], [6.049, 1.012, 18.069], [9.817, 4.461, 21.871], [2.046, 7.948, 22.07], [7.29, 4.466, 22.076], [2.042, 4.448, 22.065], [1.066, 9.178, 16.424], [9.776, 2.709, 23.827], [5.821, 7.956, 23.469], [3.158, 2.7, 22.357], [7.905, 2.43, 16.097], [5.654, 8.625, 17.846], [1.161, 9.592, 14.096], [8.352, 8.05, 18.36], [5.9, 0.865, 15.18], [4.409, 7.863, 16.103], [0.11, 2.948, 15.29], [0.078, 7.271, 16.058], [7.723, 6.934, 14.082], [0.738, 6.146, 20.245], [0.865, 1.038, 18.153], [8.598, 0.842, 18.285], [2.24, 6.494, 12.291], [4.115, 1.598, 16.249], [7.579, 6.101, 18.033], [0.727, 0.874, 14.603], [6.221, 4.34, 18.025], [2.369, 2.621, 16.537], [6.557, 2.957, 13.73], [5.934, 6.245, 16.651], [3.802, 4.796, 18.131], [3.422, 0.924, 18.187], [2.537, 5.738, 14.168]]}, "structure_after_r2SCAN": {"cell_angstrom": [10.5, 10.5, 29.0], "elements": "Si O O O O Si O Si O O O O O O O O Si O O O O Si Si O Si Si Si Si O O O O O O O O O Si O O O Si Si O O O Si O Si Si Si Si O O Si O O O O O O O Si Si O O Si Si O Si O O Hf O O O Hf O O Hf O Hf Hf Hf O O O Hf Hf Hf O O O O O O O O O O O Hf O Hf Hf O O O Hf Hf O Hf O Hf O O O O O Hf Hf O O O O O Hf O O O O Hf Hf O Hf O O O O O O O Hf Hf O O Zr O O Zr Pm Zr Pm O O O O Zr Zr O O O O O O O Zr", "tags": "11111001100110100000000001110111011111111100100110011011011010110000000121211111112121121212121212212222112111111121222221222111221221112222122211111111111111111111111", "positions_angstrom": [[2.715, 0.316, 11.104], [5.992, 3.879, 11.172], [2.368, 7.62, 14.585], [2.875, 9.878, 12.457], [4.101, 0.123, 10.294], [8.188, 0.898, 6.756], [1.486, 5.811, 5.107], [2.935, 2.628, 12.994], [0.4, 5.146, 12.172], [5.612, 6.841, 7.104], [10.018, 4.666, 8.367], [8.021, 3.115, 9.656], [0.196, 9.81, 12.137], [2.063, 1.444, 7.727], [9.073, 9.158, 9.978], [3.98, 1.221, 5.779], [5.26, 0.381, 6.349], [0.76, 6.857, 7.423], [5.217, 0.581, 7.95], [10.128, 4.132, 5.86], [8.543, 2.496, 7.083], [6.962, 6.324, 7.902], [1.515, 7.2, 6.016], [6.756, 0.891, 5.944], [4.861, 9.972, 9.058], [1.03, 6.314, 11.212], [9.106, 2.053, 10.294], [7.648, 0.112, 12.342], [9.312, 0.175, 5.782], [3.604, 1.49, 13.932], [8.36, 5.026, 11.422], [6.039, 5.496, 13.29], [3.102, 7.544, 6.23], [10.326, 7.382, 11.182], [8.066, 0.886, 13.724], [2.584, 1.867, 11.599], [6.292, 9.398, 9.653], [6.971, 1.792, 14.583], [1.622, -0.016, 9.958], [10.192, 1.535, 9.198], [6.721, 5.497, 9.292], [4.599, 4.734, 16.437], [1.259, 4.335, 5.821], [4.125, 8.691, 8.365], [1.44, 5.784, 9.739], [7.865, 5.227, 7.037], [2.407, 1.551, 6.097], [0.71, 5.478, 15.234], [9.552, 4.212, 12.246], [0.943, 5.465, 8.244], [9.067, 4.085, 7.116], [7.777, 9.16, 9.033], [6.052, 10.44, 12.355], [0.387, 9.993, 7.646], [9.664, 8.833, 11.436], [8.227, 0.911, 11.058], [1.448, 0.438, 5.401], [8.211, 9.023, 12.316], [3.981, 3.894, 12.811], [7.754, 7.709, 8.335], [9.927, 2.86, 11.425], [8.077, 10.421, 8.101], [7.272, 4.394, 10.346], [5.628, 4.059, 12.747], [0.643, 8.482, 5.464], [5.111, 9.277, 6.025], [0.287, 9.986, 6.023], [4.492, 8.036, 6.908], [2.027, 2.975, 5.363], [0.948, 0.635, 8.648], [1.867, 4.512, 7.324], [9.956, 8.028, 14.023], [7.996, 9.558, 21.972], [5.607, 6.268, 19.244], [4.116, 9.551, 23.458], [0.738, 4.232, 17.943], [9.608, 0.743, 19.363], [3.065, 2.603, 19.765], [8.269, 9.547, 19.881], [1.585, 9.593, 17.81], [5.397, 8.286, 14.292], [4.324, 7.936, 19.285], [0.162, 0.796, 23.068], [1.712, 5.96, 18.356], [6.881, 0.809, 21.688], [9.206, 3.939, 13.761], [0.172, 7.176, 17.758], [5.413, 0.804, 23.082], [7.103, 2.522, 17.949], [2.753, 6.042, 21.977], [2.989, 9.507, 19.764], [1.307, 9.544, 23.496], [8.433, 4.272, 17.785], [4.116, 6.045, 23.459], [3.092, 6.078, 19.862], [1.308, 6.041, 23.496], [2.838, 7.696, 17.708], [6.561, 6.057, 23.51], [1.311, 2.542, 23.495], [0.234, 9.398, 19.28], [4.166, 4.301, 21.494], [0.164, 7.794, 23.073], [4.162, 0.799, 21.496], [0.163, 4.294, 23.072], [1.703, 2.433, 18.245], [3.533, 9.831, 15.468], [4.119, 2.553, 23.451], [4.776, 3.244, 15.83], [4.617, 10.077, 13.638], [9.504, 7.707, 19.401], [5.594, 2.595, 19.556], [4.426, 0.871, 19.417], [1.73, 3.447, 13.679], [9.68, 4.261, 19.413], [9.409, 0.808, 21.485], [0.24, 2.482, 19.712], [9.413, 7.802, 21.489], [4.166, 7.793, 21.5], [9.366, 9.557, 23.443], [5.412, 4.304, 23.084], [7.999, 6.057, 21.977], [3.58, 5.549, 15.345], [6.884, 7.805, 21.692], [6.562, 2.555, 23.504], [6.558, 9.555, 23.501], [8.288, 5.987, 19.732], [4.656, 4.455, 19.44], [5.576, 9.635, 19.745], [1.635, 0.794, 21.68], [9.367, 6.052, 23.45], [8.251, 2.549, 19.741], [7.997, 2.558, 21.973], [2.752, 9.545, 21.979], [8.269, 6.529, 15.829], [6.869, 9.63, 18.232], [5.62, 0.917, 17.676], [9.41, 4.306, 21.488], [1.639, 7.792, 21.687], [6.883, 4.311, 21.693], [1.635, 4.293, 21.682], [0.723, 9.047, 16.125], [9.369, 2.554, 23.445], [5.414, 7.801, 23.086], [2.751, 2.545, 21.974], [7.657, 2.384, 15.914], [5.28, 8.507, 17.486], [1.085, 9.485, 13.971], [7.988, 7.932, 17.988], [5.776, 0.727, 14.977], [4.078, 7.713, 15.772], [0.049, 2.758, 15.142], [-0.269, 7.129, 15.719], [7.362, 7.116, 13.803], [0.362, 5.98, 19.853], [0.471, 0.887, 17.778], [8.185, 0.688, 17.931], [2.321, 6.643, 12.098], [3.928, 1.42, 16.027], [7.234, 5.976, 17.661], [0.713, 0.77, 14.465], [5.901, 4.247, 17.724], [2.195, 2.503, 16.3], [6.358, 2.851, 13.528], [5.561, 6.138, 16.36], [3.481, 4.708, 17.746], [3.039, 0.702, 17.885], [2.191, 5.597, 13.857]]}, "notes_on_the_results": {"known_limit": "Where our DFT code holds a lanthanide's 4f shell in the core, it uses pslibrary's PAW files with an added f projector. That projector was set by agreement with VASP, so a repeat in VASP isn't wholly independent. "}, "run_times": ["melt and quench of 2 cells with the learned potential PET-MAD, 64 runs (167 atoms): 2,367 to 5,759 s each on 4 vCPUs (AMD EPYC, Intel Xeon).", "r²SCAN relaxation in our DFT code, 127 runs (167 atoms): 127 to 958 s each on 16 vCPUs (AMD EPYC, Intel Xeon).", "HSE06 single point in our DFT code, 4 runs (167 atoms): 510 to 1,216 s each on 16 vCPUs (AMD EPYC, Intel Xeon)."]}